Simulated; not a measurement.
{"formula": "C7H3BaNO4", "space_group": "C2/c", "property": "refractive index and optical absorption", "method": {"name": "r²SCAN+rVV10 by independent particles, moved to HSE06's gap, without excitons, local fields, phonons or spin–orbit coupling", "program": "dft", "known_error": "In our tests on 54 crystals with direct gaps over 1.2 eV, it missed the refractive index measured below the gap by 3% on average, while Abbe numbers were about a quarter too high, and absorption near the edge was often only half the measured."}, "notes": ["Local fields, which are strong in a molecule or a molecular ion, would lower the index most along its bonds, and can halve the birefringence, though they hardly changed a carbonate's.", "Coordinates of k are in the reciprocal axes of the conventional cell.", "The remaining notes are on the crystal's structure and ground state.", "The gap in r²SCAN+rVV10 is typically 20 to 30% too narrow, by our tests."], "values": {"refractive_index_at_long_wavelengths": 1.79, "electronic_permittivity": 3.19, "refractive_index_at_589_nm": 1.82, "refractive_index_at_589_nm_by_polarisation": {"along b": 1.7, "at 4° from a": 1.83, "nearly perpendicular to the ab plane": 1.93}, "birefringence_at_long_wavelengths": 0.204, "birefringence_at_589_nm": 0.23, "abbe_number": 27, "onset_of_direct_absorption_at_1_per_μm_eV": 4.6, "onset_above_band_gap_eV": 0.14, "onset_of_direct_absorption_at_10_per_μm_eV": 4.84, "direct_absorption_at_589_nm_per_μm": 0, "efficiency_of_an_ideal_solar_cell_0.5_μm_thick_by_direct_absorption_percent": 0.0}, "structure": {"cell": {"a": 11.668, "b": 7.127, "c": 17.417, "beta": 93.21}, "sites": [["Ba", "8f", 0.1671, 0.145, 0.1942], ["C", "8f", 0.0391, 0.2112, 0.9036], ["C", "8f", 0.053, 0.2872, 0.4592], ["C", "8f", 0.0683, 0.2954, 0.5969], ["C", "8f", 0.0968, 0.1764, 0.9742], ["C", "8f", 0.1059, 0.3181, 0.3828], ["C", "8f", 0.1139, 0.3362, 0.5268], ["C", "8f", 0.1356, 0.3398, 0.6707], ["O", "8f", 0.0589, 0.2362, 0.3249], ["O", "8f", 0.1284, 0.2273, 0.7261], ["O", "8f", 0.1931, 0.4204, 0.3825], ["O", "8f", 0.1977, 0.4848, 0.6726], ["N", "8f", 0.0522, 0.2098, 0.0416], ["H", "8f", 0.0771, 0.1765, 0.85], ["H", "8f", 0.1826, 0.1166, 0.9766], ["H", "8f", 0.1971, 0.4015, 0.5243]], "relaxed_in": "r²SCAN+rVV10", "starting_structure": "a measured one from the Crystallography Open Database"}, "ground_state": {"method": "r²SCAN+rVV10", "program": "dft", "energy_above_hull_meV_per_atom": 190, "magnetic_order": "none"}, "notes_on_the_results": {"notes": ["Every transition is moved up by 1.09 eV, which makes the least direct gap 4.54 eV, as in HSE06. The band gap in HSE06 is 4.46 eV, and without phonons nothing is absorbed between the two.", "The transition across r²SCAN+rVV10's least direct gap, at the zone-boundary point k = (1, 0, 0), is forbidden or nearly so: its Kane energy 2|p|²/m is under 0.01 eV. The first transition at that point whose mean Kane energy is 1 eV or more lies 0.54 eV higher.", "Some polarisation reaches 1 per μm at 4.57 eV, and at 4.66 eV all of them do, a spread of 0.09 eV. The first polarisation lies at 31° from c and the last at 40° from a, 84° apart.", "Up to 12 eV, the mean ε₂, smoothed by 0.1 eV, has peaks of 2.9 at 5.3 eV, 3.6 at 5.8 eV, 2.7 at 6.7 eV and 1.5 at 8.2 eV.", "The onsets share the error of HSE06's gap. In our tests on crystals other than halides to which it gave 4 to 6 eV, HSE06 missed 14 measured band gaps by 0.4 eV on average, nearly always too narrow, and 28 edges of absorption by as much, either way."]}, "run_times": {"this_property": ["HSE06 single point with band energies (64 atoms, 9 k-points, bands at 5 k-points): 46 s on 16 vCPUs (AMD EPYC).", "r²SCAN+rVV10 single point with independent-particle optics (64 atoms, 24 k-points, 12-point k-mesh for the optics, 326 bands, k·p interpolation between the k-points): 59 s on 16 vCPUs (AMD EPYC).", "r²SCAN+rVV10 single point with independent-particle optics (64 atoms, 24 k-points, 1 k-point for the optics, 113 empty bands): 37 s on 16 vCPUs (AMD EPYC).", "Together these used 38 vCPU-minutes."]}}